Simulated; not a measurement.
{"formula": "Ti2V4Ga3N3", "space_group": "C2/c", "property": "electric field gradients and quadrupole couplings", "method": {"name": "r²SCAN", "program": "dft", "known_error": "In our tests on 74 crystals, none a known magnet or with a U, 83 quadrupole couplings lay typically 10% from the measured ones, but small ones can be far off, and in four salts with nearly degenerate d orbitals Fe's Mössbauer splittings were mostly 1.6 to 3 times too large."}, "notes": ["The gradients are for atoms at rest. Vzz is the tensor's principal value of largest size. A coupling is the size of eQVzz/h, for the isotope's tabulated quadrupole moment Q (Stone, IAEA, INDC(NDS)-0833, 2021). A site's number counts its element's sites in the structure's order.", "The gradients are those of the magnetic state, whose order, uneven filling of the orbitals or slight distortion can give a site a gradient or an asymmetry that the structure's symmetry forbids. Where it makes a site's atoms differ, the largest is given. An NQR line leaves out the hyperfine field of that order, which would split it."], "caution": "Some of these results are doubtful; see the notes after them.", "structure": {"cell": {"a": 8.88, "b": 5.132, "c": 13.102, "beta": 103.05}, "sites": [["Ti", "8f", 0.0528, 0.0832, 0.9076], ["V", "8f", 0.1108, 0.4184, 0.0819], ["V", "8f", 0.222, 0.4161, 0.4182], ["Ga", "4e", 0, 0.5519, 0.25], ["Ga", "8f", 0.1819, 0.0989, 0.2497], ["N", "4c", 0.25, 0.25, 0], ["N", "8f", 0.0812, 0.2441, 0.5]], "relaxed_in": "r²SCAN", "starting_structure": "a calculated one from the Open Quantum Materials Database"}, "values": {"sites": {"Ti": {"Vzz_1e21_V_per_m2": 0.46, "asymmetry": 0.08, "isotope": "49Ti", "quadrupole_coupling_size_MHz": 2.75, "highest_NQR_line_MHz": 0.589}, "V1": {"Vzz_1e21_V_per_m2": 0.7, "asymmetry": 0.68, "isotope": "51V", "quadrupole_coupling_size_MHz": 0.874, "highest_NQR_line_MHz": 0.178}, "V2": {"Vzz_1e21_V_per_m2": 0.7, "asymmetry": 0.85, "isotope": "51V", "quadrupole_coupling_size_MHz": 0.876, "highest_NQR_line_MHz": 0.173}, "Ga1": {"Vzz_1e21_V_per_m2": -13.9, "asymmetry": 0.21, "Vzz_axis": "at 37° to its shortest bond (to V)", "isotope": "69Ga", "quadrupole_coupling_size_MHz": 57.3, "highest_NQR_line_MHz": 28.9}, "Ga2": {"Vzz_1e21_V_per_m2": -13.8, "asymmetry": 0.19, "Vzz_axis": "at 37° to its shortest bond (to V)", "isotope": "69Ga", "quadrupole_coupling_size_MHz": 57.1, "highest_NQR_line_MHz": 28.7}, "N1": {"Vzz_1e21_V_per_m2": -0.1, "asymmetry": 0.52, "isotope": "14N", "quadrupole_coupling_size_MHz": 0.05, "highest_NQR_line_MHz": 0.044}, "N2": {"Vzz_1e21_V_per_m2": -0.16, "asymmetry": 0.57, "isotope": "14N", "quadrupole_coupling_size_MHz": 0.077, "highest_NQR_line_MHz": 0.069}}}, "ground_state": {"method": "r²SCAN", "program": "dft", "energy_above_hull_meV_per_atom": 18, "magnetic_order": "antiferromagnetic"}, "notes_on_the_results": {"notes": ["By Löwdin's projections, Ga1's p orbital along the axis of Vzz holds 1.07 electrons, and the two across it 0.68 each on average; Ga2's p orbital along the axis of Vzz holds 1.07 electrons, and the two across it 0.68 each on average. These counts move charge from anions to cations, so they compare only between sites with like neighbours, and to about 0.03 electron. In our tests such counts followed large changes of a gradient, but not always those of about 10%.", "At Ti, V1, V2, N1 and N2, a coarser mesh of k-points may change the gradient by up to a quarter, or by 0.04 × 10²¹ V/m² where it is small.", "Where the asymmetry is near 1, Vzz's sign and axis say little.", "The remaining notes are on the crystal's structure and ground state.", "Only some starts reach its moments, and DFT often gives such a metal moments that the real one lacks, so this one's may not be real."]}, "run_times": {"this_property": ["r²SCAN single point with electric field gradients, 2 runs (24 atoms, spin-polarised): 5.0 min (300 k-points) and 15 min (735 k-points) on 16 vCPUs.", "r²SCAN single point (24 atoms, 300 k-points, spin-polarised): 3.6 min on 16 vCPUs (AMD EPYC).", "Together these used 6.3 vCPU-hours."]}}